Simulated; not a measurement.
{"formula": "Cs5NbO4F2", "space_group": "Amm2", "property": "band gap", "method": {"name": "HSE06, without phonons or spin–orbit coupling, but for the values that name the coupling", "program": "dft"}, "values": {"band_gap_eV": 5.2, "gap_type": "direct", "valence_top_at": "Γ", "conduction_bottom_at": "Γ", "least_direct_gap_eV": 5.2, "band_gap_with_spin_orbit_eV": 5.2}, "structure": {"cell": {"a": 8.409, "b": 10.619, "c": 6.891}, "sites": [["Cs", "2a", 0, 0, 0], ["Cs", "8f", 0.2634, 0.1797, 0.4923], ["Nb", "2b", 0.5, 0, -0.0041], ["O", "4c", 0.3202, 0, 0.1522], ["O", "4e", 0.5, 0.1419, 0.8379], ["F", "4d", 0, 0.2266, 0.7517]], "relaxed_in": "r²SCAN+rVV10", "starting_structure": "a calculated one from the Alexandria database"}, "ground_state": {"method": "r²SCAN+rVV10", "program": "dft", "energy_above_hull_meV_per_atom": 28, "band_gap_eV": 4.16, "magnetic_order": "none"}, "notes_on_the_results": {"notes": ["Spin–orbit coupling doesn't change the gap in r²SCAN on this structure, and so is taken not to change HSE06's."], "on_the_method": {"known_error": "In our tests on 35 oxides of early transition metals to which it gave over 4 eV, HSE06's gap was always wider than the measured one, mostly an edge of absorption, by 1.0 eV on average."}}, "run_times": {"this_property": ["HSE06 single point with band energies (12 atoms, 3×3×3 k-mesh, bands at 5 k-points): 10 s on 16 vCPUs (AMD EPYC).", "r²SCAN single point, 2 runs (12 atoms): 14 s (45 k-points) and 31 s (144 k-points) on 4 vCPUs (Intel Xeon).", "r²SCAN single point with band energies (12 atoms, 45 k-points, bands at 56 k-points): 6 s on 16 vCPUs (AMD EPYC).", "r²SCAN single point with band energies (12 atoms, 45 k-points, bands at 9 k-points): 9 s on 4 vCPUs (AMD EPYC).", "r²SCAN+SOC single point with band energies (12 atoms, 45 k-points, with a search for the band edges over many further k-points): 63 s on 16 vCPUs (Intel Xeon).", "Together these used 25 vCPU-minutes.", "Of these, the runs added for a study of the band edges with spin–orbit coupling (methods run: r²SCAN, r²SCAN+SOC) used 22 vCPU-minutes.", "A calculation may also rest on runs that weren't added for it."]}}